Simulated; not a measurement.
{"formula": "Ra2EuRhO6", "space_group": "Fm-3m", "property": "magnetic ground state among collinear orders", "method": {"name": "r²SCAN", "program": "dft", "known_error": "On compounds whose moments are Eu's in our tests, it told rightly whether a magnet has a net moment or is an antiferromagnet in 40 of 65, gave a net moment to 25 of the 51 antiferromagnets, and gave moments to all 6 that have no magnetic order."}, "notes": ["The moments are spins alone, and a site's is that within a sphere whose radius is about 0.4 of its atom's shortest bond. That holds only a third to three quarters of a 4d or 5d ion's spin.", "The values with spin–orbit coupling rest on a further run, with no atom moved and the spins started along c. All the others leave it out.", "The polarisation is averaged over about 0.1 eV.", "Nearly all the compounds of Ra from which the hull is built are copies of like elements' compounds, so a missing competing phase is likelier than usual.", "r²SCAN can make the volume of a compound of divalent Eu 5% too small. It also binds trivalent Eu too weakly, by about 0.6 eV for each Eu atom beyond its usual error, in our test against measurement.", "The magnetic orders were compared without spin–orbit coupling, which is strong on Rh, and can change which is lowest.", "r²SCAN can give a metal moments that are too large, or that the real one lacks, and can choose the wrong order."], "caution": "Some of these results are doubtful; see the notes after them.", "values": {"magnetic_order": "ferrimagnetic", "kind_of_order_is_decided_in_this_method": true, "net_moment_μB_per_formula_unit": 4.0, "magnetisation_T": 0.3, "site_moments_μB": {"Eu": 6.05, "Rh": -0.95, "O": -0.17}, "spin_polarisation_at_fermi_level_percent": 100, "whole_band_gap_of_the_insulating_spin_eV": 3.09, "with_spin_orbit": {"sizes_of_spin_moments_μB": {"Eu": 5.98, "Rh": 0.93, "O": 0.17}, "net_spin_moment_μB_per_formula_unit": 3.99}, "without_it_on_the_same_k_points": {"sizes_of_spin_moments_μB": {"Eu": 6.05, "Rh": 0.95, "O": 0.17}, "net_spin_moment_μB_per_formula_unit": 4.0}, "list_of_orders": [{"order": "the ground state's order (spins opposed in none of the Rh–Rh pairs at 6.01 Å and all of the Eu–Rh pairs at 4.25 Å)", "energy_meV_per_magnetic_atom": 0}, {"order": "spins opposed in 2/3 of the Rh–Rh pairs at 6.01 Å and 2/3 of the Eu–Rh pairs at 4.25 Å", "energy_meV_per_magnetic_atom": 40}, {"order": "spins opposed in half of the Rh–Rh pairs at 6.01 Å and half of the Eu–Rh pairs at 4.25 Å", "energy_meV_per_magnetic_atom": 46}]}, "structure": {"cell": {"a": 8.494}, "sites": [["Ra", "8c", 0.25, 0.25, 0.25], ["Eu", "4a", 0, 0, 0], ["Rh", "4b", 0.5, 0.5, 0.5], ["O", "24e", 0.2686, 0, 0]], "relaxed_in": "r²SCAN", "starting_structure": "a guess, made by putting other elements into another crystal's structure, with its cell estimated from like compounds, by learned potentials and a fit to DFT's volumes"}, "ground_state": {"method": "r²SCAN", "program": "dft", "energy_above_hull_meV_per_atom": 0}, "notes_on_the_results": {"notes": ["By their coarse meshes of k-points, the list's energies can be several meV off.", "Its Eu has a moment of about 6 μB, which marks it as trivalent, or nearly so. The real trivalent ion has no moment in its ground state, since its orbital moment, which is left out here, cancels its spin. r²SCAN also puts its one empty majority-spin 4f level at or just above the Fermi level, which closes any real gap or makes it far too narrow.", "Spins are opposed in all of the Eu–Rh pairs at 4.25 Å and in none of the Eu–Eu pairs at 6.01 Å.", "This is the lowest state found from six collinear starts. The list's distances and energies, per Eu or Rh atom, are from rougher runs with fewer k-points, on the structure relaxed from parallel spins. Some spins of a parallel start turned over by themselves, so there is no relaxed parallel state to compare with.", "It is a half-metal, with its gap in the minority spin. r²SCAN puts europium's filled 4f states too high, which often closes a gap, and then makes its magnetic order and spin polarisation unreliable. In that functional the crystal's electrons nearly fill whole bands, so the real one may well be a semiconductor."]}}